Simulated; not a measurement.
{"step": "W(CH3)5* → W(CH3)4* + CH3*", "face": "tetragonal WSi₂(112)", "about": "Part of a network of reactions for the thermal atomic layer deposition of WSi2 on itself. The slab was cut from the crystal at rev-vdW-DF2's lattice (a = 3.226, c = 7.858 Å), and is 8.4 Å thick, with its lowest 57% of atoms held and Si outermost. In rev-vdW-DF2 it had the lowest surface energy of 19 endings of 9 low-index faces that aren't polar, each in its smallest cell, at chemical potentials midway between those of the film's equilibria with its two neighbouring solids. In rev-vdW-DF2's tests of this slab with Cl, CO and an adatom, a finer k-mesh than the energies' moved an energy of adsorption by up to 0.005 eV (0.3%), a wider cell (where the site was the same) by 0.04 eV (2.4%), and more held layers by 0.09 eV (5.5%), where the percentages are of those energies' mean size. Its outer atoms shift off their symmetric places, in patterns that lie within 0.02 eV a cell of one another. The film is taken to be this form of the crystal, though it may grow in another, or be amorphous.", "method": "Plane-wave PAW DFT in our DFT code. rev-vdW-DF2 made the structures and vibrations, from starts that learned potentials proposed, and r²SCAN+rVV10, optB88-vdW and RPBE are single points on those structures. optB88-vdW is close kin to rev-vdW-DF2, so their agreement shows little, and RPBE has no dispersion, so it binds large fragments too weakly. A star marks what is adsorbed. Each fragment is alone in its cell on a clean face, where a film that grows is crowded and rough. Energies are electronic, with no zero-point energy unless they say so. The slab is W24Si60, with its lowest 48 atoms held, in a cell of 1.24 nm² by 25 Å, with a dipole correction. Its k-mesh is 2×2 shifted for structures and 3×3 for energies, which are extrapolated from a Gaussian smearing of 0.2 eV. Each energy had a search for lower electronic states. rev-vdW-DF2's also tested for a magnet, and the other methods have spin only where it found one. Wavenumbers are with the slab held still, so by the reduced mass the stretch of a bond to one of its atoms is too low, by up to about half where that atom is much the lighter. Reactants and products are each at their lowest found, and apart, from runs that aren't among those timed here. Atoms count as bonded within 1.22 times the sum of their covalent radii plus 0.1 Å, and hollows of different stacking aren't told apart.", "search": "The learned potential PET-MAD began 18 scans and 40 guesses with the bonds half made, and refined the lowest, which it also tried at 24 other places. Another learned potential climbed from 32 copies of the lowest tops. DFT tried 2 of the lowest paths, and a lower one may exist. Moves between sites and conformers are taken to be faster than the step. One calculator jumped between all these structures, which is the likely cause of any warning on its trajectory's energy.", "known_errors": ["Against 15 barriers of small molecules on Ru, Rh, Ir and NiAl, derived from measurements (three are those of functionals that match molecular beams, one of them RPBE), the mean absolute error was 0.41 eV (46% of the mean size) in rev-vdW-DF2, 0.50 (55%) in r²SCAN+rVV10, 0.35 (39%) in optB88-vdW and 0.16 (18%) in RPBE. On average rev-vdW-DF2 put the 7 from the gas 0.56 eV (77%) too low, the 5 splittings on the surface 0.29 eV (31%) too low and the 3 recombinations 0.28 eV (22%) too high. In rev-vdW-DF2, 29 differences between them of over 0.2 eV (0.87 on average) were 58% off, and 86% had the right sign. So rev-vdW-DF2 missed our pass mark (0.2 eV and 25%, with differences under 50% off and 85% right in sign). RPBE met it. Trends between faces are barely tested. No measured case had a halogen, a precursor or a large ligand, or was on Mo or a silicide.", "In all 26 whole reactions that were checked against tabulated enthalpies (of metal halides, carbonyls and RuO₄), all four methods put the way from the gaseous precursor to the film too far uphill, by a mean 1.6 to 1.9 eV a molecule (47% to 57% of the mean size). Their spread doesn't show this error, and how it's shared among the steps is unknown.", "A random 162 steps were searched again on PET-MAD alone, about three times as hard and from another seed. In rev-vdW-DF2 its top was over 0.1 eV lower (about 14% of a typical barrier) in 24, and that much higher in 11. Only 10 of the lower ones were converged saddles that lead to the products, and those were at most 0.5 eV lower.", "As a test of the program alone, VASP made r²SCAN+rVV10 single points on the same structures for 1099 steps of smaller fragments without spin. Its barriers differed from our DFT code's by a mean 0.004 eV (0.6% of their mean size), and by at most 0.03."], "outcome": "The top is a saddle that was converged on DFT's forces, with a negative curvature along its mode. DFT relaxations from its two sides gave the structures before and after it. Those could stop at 0.05 eV/Å, so either may be a shelf and no true minimum.", "top_above_the_reactants_eV": {"rev-vdW-DF2": 0.09, "r²SCAN+rVV10": -0.11, "optB88-vdW": 0.02, "RPBE": -0.07, "range": "0.20 eV, of values near zero (0.20 eV without RPBE)"}, "reaction_energy_eV": {"rev-vdW-DF2": -2.16, "r²SCAN+rVV10": -2.32, "optB88-vdW": -2.19, "RPBE": -2.34, "range": "0.18 eV, 8% of their mean size (0.16 eV without RPBE)", "signs": "agree"}, "rates": {"about": "By transition-state theory, at kT/h over the highest in free energy of the top and the two sides, with no tunnelling, diffusion or count of equivalent paths. Where two fragments meet, a constant is per site, and is to be multiplied by both coverages. The adsorbate's atoms vibrate harmonically on a rigid slab, with imaginary modes and those under 50 cm⁻¹ raised to that, which understates the entropy of what is loosely bound.", "°C": [200, 300, 400], "forward": {"rev-vdW-DF2_zero_point_change_to_the_top_eV": -0.03, "rev-vdW-DF2_prefactor_over_the_top_at_300_°C_per_s": "1.2e+13", "log10_rate_constant_per_s": {"rev-vdW-DF2": [12.3, 12.5, 12.6], "r²SCAN+rVV10": [13.0, 13.1, 13.1], "optB88-vdW": [13.0, 13.1, 13.1], "RPBE": [13.0, 13.1, 13.1], "range": [0.7, 0.6, 0.5], "range_without_RPBE": [0.7, 0.6, 0.5]}}, "backward": {"rev-vdW-DF2_zero_point_change_to_the_top_eV": 0.01, "rev-vdW-DF2_prefactor_over_the_top_at_300_°C_per_s": "1.9e+12", "log10_rate_constant_per_s": {"rev-vdW-DF2": [-11.8, -7.6, -4.7], "r²SCAN+rVV10": [-12.9, -8.5, -5.4], "optB88-vdW": [-11.5, -7.3, -4.4], "RPBE": [-13.1, -8.7, -5.5], "range": [1.6, 1.4, 1.1], "range_without_RPBE": [1.4, 1.2, 1.0]}}}, "in_rev-vdW-DF2": {"apart": {"W(CH3)5*": "W to 3 Si and 1 W; C to 1 Si (×2)", "W(CH3)4*": "W to 3 Si and 1 W; C to 1 Si (×2)", "CH3*": "C to 1 Si"}, "along_the_path": {"before": {"eV_against_the_top_on_the_structures_mesh": -0.09, "parting_W1–C10_Å": 2.4, "bonded": "W to 3 Si and 1 W; C to 1 Si (×2)"}, "top": {"eV_against_the_top_on_the_structures_mesh": 0.0, "parting_W1–C10_Å": 2.9, "bonded": "W to 2 Si and 1 W; C to 1 Si (×2)"}, "after": {"eV_against_the_top_on_the_structures_mesh": -2.09, "parting_W1–C10_Å": 3.61, "bonded": "W to 3 Si and 1 W; C to 1 Si (×3)"}}, "at_the_top": {"bonds_to_the_slab_Å": {"W1–Si(s)": [2.61, 3.14], "W1–W(s)": [2.8], "C10–Si(s)": [1.89], "C14–Si(s)": [2.03]}, "own_bonds_Å": {"W1–C2": 2.26, "W1–C6": 2.17, "W1–C14": 2.34, "W1–H15": 2.08, "W1–C18": 2.18}, "bader_charge_e": -0.88, "bader_charges_e": {"W1": 1.39, "C2": -0.3, "C6": -0.34, "C10": -0.76, "C14": -0.67, "C18": -0.33}, "work_function_eV": {"clean": 4.63, "with_it": 4.29}, "d_band_centre_of_the_bonded_atoms_when_clean_eV": -0.31, "moment_of_the_cell_μB": 0.96, "largest_move_of_a_slab_atom_Å": 0.14, "wavenumbers_cm-1": "86i 39 59 84 90 108 140 177 198 208 220 236 244 278 313 329 338 408 418 433 483 500 553 640 653 675 680 685 704 710 740 754 759 1170 1176 1198 1249 1259 1281 1318 1362 1372 1382 1385 1390 1401 1411 1422 2772 2836 2871 2882 2906 2941 2949 2957 2962 2973 2995 2997 3002 3014 3034", "structure_Å": "W1 0.00 0.00 1.71; C2 0.73 0.30 3.83; H3 1.82 0.17 3.93; H4 0.46 1.27 4.28; H5 0.25 -0.48 4.44; C6 -1.58 1.23 2.52; H7 -1.22 2.27 2.61; H8 -1.95 0.94 3.51; H9 -2.44 1.24 1.82; C10 1.76 2.30 1.89; H11 0.97 1.84 2.52; H12 1.52 3.38 1.88; H13 2.71 2.13 2.42; C14 -1.72 -1.55 2.07; H15 -1.20 -1.13 2.97; H16 -2.77 -1.22 2.17; H17 -1.62 -2.64 2.19; C18 1.07 -1.82 2.26; H19 2.14 -1.59 2.41; H20 0.99 -2.56 1.44; H21 0.71 -2.31 3.19; W(s) 0.06 0.33 -1.07; Si(s) 1.92 1.86 0.06; Si(s) -1.41 -1.46 0.07"}}, "notes": ["Past the top further bonds part, to give W(CH3)3* + 2 CH3*, so the path doesn't end at the equation's products, and any backward rate follows only from detailed balance.", "In r²SCAN+rVV10, RPBE the top lies below the reactants or the products, so the barrier is only the rise to the higher of those."], "run_times": ["a search for a fragment's poses with the learned potential PET-MAD (105 atoms): 1,072 s on 16 vCPUs (AMD EPYC).", "a search for a step's saddles with the learned potential PET-MAD (105 atoms): 1,407 s on 16 vCPUs (AMD EPYC).", "rev-vdW-DF2 search for a saddle and its ends in our DFT code, with the learned potential PET-MAD choosing the steps, 2 runs (105 atoms): 1,090 to 1,585 s each on 16 vCPUs (AMD EPYC).", "rev-vdW-DF2 relaxation of a slab in our DFT code (84 atoms): 26 s on 16 vCPUs (AMD EPYC).", "rev-vdW-DF2 single point on a slab in our DFT code, with a search for lower electronic states, 2 runs (84 atoms): 16 to 170 s each on 16 vCPUs (AMD EPYC).", "r²SCAN+rVV10 single point on a slab in our DFT code, with a search for lower electronic states (84 atoms): 82 s on 16 vCPUs (AMD EPYC).", "optB88-vdW single point on a slab in our DFT code, with a search for lower electronic states (84 atoms): 29 s on 16 vCPUs (AMD EPYC).", "RPBE single point on a slab in our DFT code, with a search for lower electronic states (84 atoms): 19 s on 16 vCPUs (AMD EPYC).", "searches for saddles and their ends with a learned potential, and not DFT (105 atoms): 49 s on one shared H100.", "rev-vdW-DF2 single point on a slab in our DFT code, with a search for lower electronic states (105 atoms): 151 s on 32 vCPUs (AMD EPYC).", "r²SCAN+rVV10 single point on a slab in our DFT code, with a search for lower electronic states (105 atoms): 253 s on 32 vCPUs (AMD EPYC).", "optB88-vdW single point on a slab in our DFT code, with a search for lower electronic states (105 atoms): 129 s on 32 vCPUs (AMD EPYC).", "RPBE single point on a slab in our DFT code, with a search for lower electronic states (105 atoms): 100 s on 32 vCPUs (AMD EPYC).", "rev-vdW-DF2 force constants of an adsorbate by finite differences in our DFT code, 4 runs (105 atoms): 750 to 933 s each on 16 vCPUs (AMD EPYC)."]}